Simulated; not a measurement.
{"property": "how strain changes a hop's barrier", "host": "3C-SiC", "formula": "SiC", "defect": "an interstitial vanadium", "symbol": "V_i", "method": "Plane-wave PAW DFT, in a supercell of 256 sites with one k-point away from Γ, Gaussian smearing of 0.01 eV and no symmetry, at 0 K and without vibrations, dispersion or spin–orbit coupling. The starts are the lowest form and the highest saddle of the lowest path for long-range travel that a search with elastic bands had found in r²SCAN, without strain and with an older build. r²SCAN relaxed the atoms to 0.005 eV/Å without strain, and to 0.01 at each strain of the series. The saddle, to twice those forces, came from a minimum-mode search that tested its curvature and order once but not its ends, and was mostly followed by relaxations across that mode and our own Newton steps along it. HSE06 and PBEsol each moved the atoms again, without strain. Each method has its own lattice and elastic constants, and its cutoff's middle is 450 eV in r²SCAN, 390 eV in HSE06 and 390 eV in PBEsol. Each relaxed cell was searched for lower electronic states, with an open shell's net spin held. A strained one starts from the unstrained structure and magnetic order, so another form may come lower under strain. Dipoles come from the stress less the perfect supercell's, averaged over the defect's own symmetry. Charged formation energies have Kumagai and Oba's correction, with r²SCAN's static permittivity and its slope in the strain. Their dipoles take the band edge's own slope, in place of the program's estimated offset. A barrier is a plain difference of energies.", "known_error": "This kind missed its check against measurements. The main methods missed five measured migration volumes, all small, by 93% of their mean size on average. Only one was in a host with a gap, germanium, where r²SCAN has the right sign but over twice the size. No saddle's anisotropy was checked. A migration volume can depend on the supercell's size, mostly in oxides and Ge. In r²SCAN a larger supercell changed 13 of 77 migration volumes by over 10% and 0.5 Å³, with a median of 19% among those. Ten of them were among the 32 in oxides, and two among the five in Ge.", "definitions": "Strain and stress are positive in tension. The conventional cell's a lies along x and its b in the plane of x and y, and tensors are listed as xx, yy, zz, yz, xz and xy. The elastic dipole is minus the formation energy's slope in the strain, with the atoms' chemical potentials fixed. The relaxation volume is that energy's slope in the pressure, where 1 Å³ is 6.24 meV/GPa. It's the crystal's change of volume at a fixed number of sites. An atom's listed neighbours are only its nearest, and may leave out bonds that are over about a tenth longer. A charged defect's values depend on where its electrons go, and have the Fermi level tied to the valence band's top unless they name the conduction band. Where a strain splits either edge, dipoles and slopes take its mean. The barrier is the saddle's energy over the lowest form's, which needn't lie beside it, and leaves out the defect's formation. The migration dipole is the saddle's less the mean over the lowest form's orientations, and a positive migration volume means that pressure raises the barrier. Under biaxial strain the crystal is a film on the named plane with a free face, and under uniaxial stress a bar along the named direction with free sides, both by linear elasticity. Slopes are for the printed orientation under each equivalent plane or direction. The series takes at each sign the one that lowers the energy most, as if the defect could turn, and does so for the form and the saddle separately, so it gives the easiest copy of this hop, which needn't be enough for long-range travel. The barrier's slopes hold only while a strain splits the lowest form's orientations by less than kT.", "notes": ["By the search, a change of spin on the way could lower the barrier.", "Another form lay within 0.15 eV of the lowest, and could fall below it under strain.", "This charge needn't be the stable one at a given Fermi level."], "host_crystal": {"space_group": "F-43m", "a_b_c_Å": {"r²SCAN": [4.357, 4.357, 4.357], "HSE06": [4.349, 4.349, 4.349], "PBEsol": [4.356, 4.356, 4.356]}, "volume_per_atom_Å3": {"r²SCAN": 10.34, "HSE06": 10.28, "PBEsol": 10.33}, "bulk_modulus_GPa": {"r²SCAN": 226, "HSE06": 232, "PBEsol": 221}, "elastic_constants_in_r²SCAN_GPa": {"C11": 413, "C12": 133, "C44": 260}, "band_gap_eV": {"r²SCAN": 1.72, "HSE06": 2.22, "PBEsol": 1.24}, "gap_under_pressure_meV_per_GPa": {"r²SCAN": -2.8, "HSE06": -2.6, "PBEsol": -4.0}}, "lowest_form": {"charge": 2, "net_spin_μB": 3, "structure_in_r²SCAN": {"point_group_within_0.04_Å": "3m", "in_words": "One V lies between the sites, with 1 C at 1.85 Å, 3 C at 2.01 Å and 6 Si at 2.35 to 2.39 Å. The largest moments, in μB, are 1.46 on V, 0.15 on C, 0.15 on C and 0.15 on C.", "nearest_atoms_Å": ["V 0.00 0.00 0.00", "C -1.07 -1.07 -1.07", "C 1.20 1.20 -1.07", "C 1.20 -1.07 1.20", "C -1.07 1.20 1.20", "Si 0.13 0.13 -2.34", "Si 0.13 -2.34 0.13", "Si -2.34 0.13 0.13", "Si 0.06 0.06 2.39", "Si 2.39 0.06 0.06", "Si 0.06 2.39 0.06"]}, "Bader_charges_and_volumes_in_r²SCAN": "V +1.11 e and 8.1 Å³; the perfect host's C -2.89 e and 16.4 Å³; the perfect host's Si +2.89 e and 4.2 Å³", "elastic_dipole_eV": {"r²SCAN": [20.3, 20.3, 20.3, -1.4, -1.4, -1.4], "HSE06": [20.2, 20.2, 20.2, -1.2, -1.2, -1.2], "PBEsol": [18.6, 18.6, 18.6, -1.4, -1.4, -1.4]}, "relaxation_volume_Å3": {"r²SCAN": 14.4, "HSE06": 13.9, "PBEsol": 13.4}, "relaxation_volume_with_the_Fermi_level_at_the_conduction_band_Å3": {"r²SCAN": 13.5, "HSE06": 13.1, "PBEsol": 12.2}}, "saddle": {"charge": 2, "net_spin_μB": 3, "structure_in_r²SCAN": {"point_group_within_0.04_Å": "1", "in_words": "One V lies between the sites, with 1 C at 1.85 Å, 2 C at 2.05 to 2.12 Å, 3 Si at 2.14 to 2.29 Å, 1 C at 2.47 Å and 1 Si at 2.65 Å. One Si has 3 C at 1.75 to 1.96 Å and 1 V at 2.14 Å, and lies 0.71 Å from a site of Si, which in the perfect crystal has 4 neighbours at a mean 1.89 Å. The host's other largest moves are Si by 0.40 Å and C by 0.32 Å. The largest moments, in μB, are 1.88 on V and 0.23 on Si.", "nearest_atoms_Å": ["Si -0.90 0.12 -0.57", "V 0.90 -0.12 0.57", "C -1.65 1.49 -1.35", "C -1.46 -0.78 0.95", "C 0.81 1.63 1.18", "C 0.63 -0.85 -1.32", "C 2.86 -0.79 1.03", "Si 1.96 0.36 2.43", "Si 1.82 -2.08 -0.15", "Si -0.36 -1.89 2.09"]}, "Bader_charges_and_volumes_in_r²SCAN": "V +1.02 e and 8.8 Å³; Si +2.47 e and 5.8 Å³", "elastic_dipole_eV": {"r²SCAN": [19.4, 24.2, 27.4, 7.8, 13.7, -0.6], "HSE06": [19.3, 24.1, 27.1, 7.6, 13.4, -1.0], "PBEsol": [16.8, 22.6, 25.4, 7.2, 12.6, -0.8]}, "relaxation_volume_Å3": {"r²SCAN": 16.7, "HSE06": 16.2, "PBEsol": 15.6}, "relaxation_volume_with_the_Fermi_level_at_the_conduction_band_Å3": {"r²SCAN": 15.8, "HSE06": 15.4, "PBEsol": 14.3}}, "hop": {"largest_moves_between_its_ends": "V by (-1.0, -1.1, 1.0) Å", "barrier_eV": {"r²SCAN": 2.85, "HSE06": 2.85, "PBEsol": 3.08}, "migration_dipole_eV": {"r²SCAN": [-0.9, 3.9, 7.1, 7.8, 13.7, -0.6], "HSE06": [-0.9, 3.9, 7.0, 7.6, 13.4, -1.0], "PBEsol": [-1.8, 4.0, 6.8, 7.2, 12.6, -0.8]}, "migration_volume_Å3": {"r²SCAN": 2.4, "HSE06": 2.3, "PBEsol": 2.2}, "slopes_of_the_barrier": {"meV_per_%_of_biaxial_strain": {"(0 0 1)": {"r²SCAN": 16, "HSE06": 16, "PBEsol": 26}, "(0 1 0)": {"r²SCAN": -37, "HSE06": -34, "PBEsol": -22}, "(1 0 0)": {"r²SCAN": -116, "HSE06": -115, "PBEsol": -121}}, "meV_per_%_of_strain_under_uniaxial_stress": {"[1 1 0]": {"r²SCAN": 14, "HSE06": 18, "PBEsol": 21}, "[1 -1 0]": {"r²SCAN": 3, "HSE06": -1, "PBEsol": 6}, "[1 0 -1]": {"r²SCAN": 109, "HSE06": 108, "PBEsol": 107}, "[0 1 1]": {"r²SCAN": -135, "HSE06": -132, "PBEsol": -132}, "[0 1 -1]": {"r²SCAN": 12, "HSE06": 11, "PBEsol": 4}, "[1 0 1]": {"r²SCAN": -148, "HSE06": -144, "PBEsol": -130}}}, "classical_rates_with_an_assumed_prefactor_of_1e13_per_s": {"at_400_°C": {"log10_of_hops_per_s": {"r²SCAN": -8.3, "HSE06": -8.3, "PBEsol": -10.1}, "factor_at_1_GPa_of_pressure": {"r²SCAN": 0.77, "HSE06": 0.78, "PBEsol": 0.79}, "range_of_the_methods_in_decades": 1.7}, "at_1000_°C": {"log10_of_hops_per_s": {"r²SCAN": 1.7, "HSE06": 1.7, "PBEsol": 0.8}, "factor_at_1_GPa_of_pressure": {"r²SCAN": 0.87, "HSE06": 0.88, "PBEsol": 0.88}, "range_of_the_methods_in_decades": 0.9}}}, "agreement_of_the_methods": "Each of the defect's volumes and slopes has 3 methods. Of the 13 that aren't close to zero, they agree on every sign, and their range is a median 9% of the largest size.", "series_in_r²SCAN": {"hydrostatic_pressure": {"volume_change_%": [-1.5, 0.0, 1.5], "pressure_GPa": [3.5, 0.0, -3.29], "lowest_form": {"mean_distance_from_V_to_its_4_nearest_C_Å": [1.961, 1.97, 1.98]}, "saddle": {"mean_distance_from_V_to_its_2_nearest_C_Å": [1.941, 1.95, 1.959]}, "barrier_eV": [2.901, 2.852, 2.8]}, "biaxial_strain_on_(0 0 1)_unless_another_is_named": {"strain_%": [-2.0, -1.0, 0.0, 1.0, 2.0], "stress_GPa": [-9.86, -4.76, 0.0, 4.44, 8.59], "volume_change_per_unit_strain": 1.35, "lowest_form": {"mean_distance_from_V_to_its_4_nearest_C_Å": [1.954, 1.962, 1.97, 1.979, 1.987]}, "saddle": {"plane": ["(0 0 1)", "(0 0 1)", null, "(1 0 0)", "(1 0 0)"], "mean_distance_from_V_to_its_2_nearest_C_Å": [1.941, 1.945, 1.95, 1.964, 1.979]}, "barrier_eV": [2.79, 2.829, 2.852, 2.735, 2.617]}, "uniaxial_stress_along_[1 1 0]_unless_another_is_named": {"strain_%": [-1.0, 0.0, 1.0], "stress_GPa": [-5.02, 0.0, 4.75], "volume_change_per_unit_strain": 0.72, "lowest_form": {"direction": ["[1 1 0]", null, "[1 -1 0]"], "mean_distance_from_V_to_its_4_nearest_C_Å": [1.967, 1.97, 1.975]}, "saddle": {"direction": ["[1 0 -1]", null, "[1 0 1]"], "mean_distance_from_V_to_its_2_nearest_C_Å": [1.949, 1.95, 1.954]}, "barrier_eV": [2.755, 2.852, 2.719]}}, "run_times": ["r²SCAN relaxation and search for lower states of the perfect supercell, in the DFT code (256 atoms): 128 s on 8 vCPUs (AMD EPYC).", "r²SCAN relaxation and search for lower states, in the DFT code (257 atoms): 447 s on 8 vCPUs (AMD EPYC 9755).", "r²SCAN relaxations and searches for lower states under strain of the perfect supercell, in the DFT code, 7 runs (256 atoms): 185 to 463 s each on 8 vCPUs (AMD EPYC).", "r²SCAN relaxations and searches for lower states under strain, in the DFT code (257 atoms): 4,182 s on 8 vCPUs (Intel Xeon).", "r²SCAN saddle search and search for lower states, in the DFT code (257 atoms): 8,026 s on 8 vCPUs (Intel Xeon).", "r²SCAN saddle searches and searches for lower states under strain, in the DFT code (257 atoms): 3,677 s on 8 vCPUs (AMD EPYC 9755).", "HSE06 relaxation and search for lower states of the perfect supercell, in the DFT code (256 atoms): 32 s on one H200.", "HSE06 relaxation and search for lower states, in the DFT code (257 atoms): 41 s on one H100.", "HSE06 saddle search and search for lower states, in the DFT code (257 atoms): 71 s on one H100.", "PBEsol relaxation and search for lower states of the perfect supercell, in the DFT code (256 atoms): 73 s on 8 vCPUs (AMD EPYC).", "PBEsol relaxation and search for lower states, in the DFT code (257 atoms): 266 s on 8 vCPUs (AMD EPYC 9755).", "PBEsol saddle search and search for lower states, in the DFT code (257 atoms): 459 s on 8 vCPUs (AMD EPYC 9755)."]}